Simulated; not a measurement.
{"formula": "CaCu2S2", "space_group": "P-3m1", "property": "surface energy and band edges", "of": {"face": "(1 0 -1 2)", "termination": "S, with Cu at 0.24 Å beneath it as cut"}, "method": {"name": "r²SCAN on a slab, with HSE06 for the band edges that are marked so", "program": "dft", "known_error": "In our tests on ten faces, ionisation energies were on average 0.4 eV off in HSE06 and 0.8 in r²SCAN, and up to 1.1 and 1.7 too low (MgO), and seven faces' affinities 0.3 and 0.4 eV off on average, and up to 0.9 and 1.2; the surface energy is untested."}, "notes": ["The band edges are the crystal's own, and leave out the face's states in the gap.", "The cut breaks 11.0 Cu–S (2.37 to 2.39 Å), 5.5 Ca–S (2.81 Å) and 5.5 Cu–Cu (2.78 Å) bonds per nm², for the two new faces together.", "The Cu–Cu pairs were taken for bonds by their distances alone. Here those atoms are at most weakly bonded to each other, so those pairs are better read as contacts.", "The slab is bare and stoichiometric. A learned potential (PET-OMat) chose its cut and starting positions, from which r²SCAN relaxed it, with its middle held. A reconstruction may have been missed.", "The remaining notes are on the crystal's structure and ground state.", "r²SCAN puts Cu's and Ag's filled d levels too high, so such a compound's gap is typically 0.6 to 1.1 eV too narrow, and can close."], "caution": "The crystal's structure or ground state is in some doubt; see the notes after the results.", "structure": {"cell": {"a": 3.894, "c": 6.506}, "sites": [["Ca", "1a", 0, 0, 0], ["Cu", "2d", "1/3", "2/3", 0.3744], ["S", "2d", "1/3", "2/3", 0.7412]], "relaxed_in": "r²SCAN", "starting_structure": "a measured one from the Crystallography Open Database", "slab": {"atoms": 45, "thickness_A": 21.1, "surface_cell": {"a": 3.89, "b": 9.37, "gamma": 90.0}}}, "values": {"surface_energy_J_per_m2": 0.48, "ionisation_energy_eV": 4.33, "electron_affinity_eV": 2.7, "ionisation_energy_hse06_eV": 4.91, "electron_affinity_hse06_eV": 2.49, "gap_at_face_eV": 1.46, "filled_surface_states_above_valence_top_eV": 0.16, "tensile_surface_stress_averaged_over_directions_N_per_m": 0.3, "outer_atoms_move_out_from_slab_middle_A": {"S": 0.03}}, "ground_state": {"method": "r²SCAN", "program": "dft", "energy_above_hull_meV_per_atom": 17, "magnetic_order": "none"}, "notes_on_the_results": {"notes": ["The remaining notes are on the crystal's structure and ground state.", "Only estimates put some other structures of this formula higher, so one may still be lower. They rest partly on a stored DFT result in the DFT code's r²SCAN+rVV10, shifted by a fit to the scale of the DFT code's r²SCAN, and partly on a structure that a learned potential relaxed, and DFT didn't."]}, "run_times": {"this_property": ["The learned potential PET-OMat, first guess at the structure, which DFT may not use (5 atoms): 12 s on 4 vCPUs (AMD EPYC).", "The learned potential PET-OMat, screening and relaxations of candidate slabs, 3 runs (at most 128 atoms): from 17 s (1 face) to 2.5 min (12 faces) on 16 vCPUs (AMD EPYC), summing to 3.4 min.", "r²SCAN relaxation in a fixed cell, 4 runs (cell with vacuum): from 18 s (30 atoms, 10 k-points, 4 steps) to 33 s (45 atoms, 10 k-points, 3 steps) on 16 vCPUs (AMD EPYC), summing to 94 s.", "r²SCAN relaxation in a fixed cell, 2 runs (25 k-points, cell with vacuum): 10 s (10 atoms, 4 steps) and 12 s (15 atoms, 2 steps) on 4 vCPUs (AMD EPYC).", "r²SCAN single point, 9 runs: from 7 s (5 atoms, 144 k-points) to 37 s (25 atoms, 18 k-points, cell with vacuum) on 4 vCPUs (AMD EPYC), summing to 2.4 min.", "r²SCAN single point, 3 runs (18 k-points, cell with vacuum): from 19 s (30 atoms) to 37 s (45 atoms) on 16 vCPUs (AMD EPYC), summing to 79 s.", "r²SCAN single point with band energies, 2 runs (18 k-points, cell with vacuum): 55 s (45 atoms, bands at 21 k-points) and 72 s (35 atoms, bands at 32 k-points) on 16 vCPUs (AMD EPYC).", "r²SCAN single point with band energies, 3 runs: from 5 s (5 atoms, 144 k-points, bands at 1 k-point) to 18 s (15 atoms, 36 k-points, bands at 16 k-points, cell with vacuum) on 4 vCPUs (AMD EPYC), summing to 28 s.", "HSE06 single point with band energies (5 atoms, 144 k-points, bands at 2 k-points): 9 s on 16 vCPUs (AMD EPYC).", "HSE06 single point, 3 runs (cell with vacuum): from 24 s (10 atoms, 16 k-points) to 10 min (30 atoms, 8 k-points) on 16 vCPUs (AMD EPYC), summing to 18 min.", "Together these used 7.2 vCPU-hours.", "These runs were for 3 cuts of its faces together."]}}